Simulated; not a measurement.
{"series": "Ions by the loss of OMe from MoCpₙ(OMe), in the gas", "what_changes": "the number of Cp ligands, n", "about": "These values are gathered from the members' own records, and the series may have further members that aren't given here. A pair of members is compared in the methods that have both. The methods disagree on it if two put it in opposite orders, each by more than any stated margin, and it's otherwise too close to tell if one is within that margin. Signs are counted likewise. A percentage is null where the mean size is within the margin. Agreement between methods doesn't show that they're right.", "quantities": [{"quantity": "the threshold at 0 K of dissociative attachment, with the electron on what is lost, in eV", "methods_and_checks": ["A threshold is the least energy that an electron has to bring for the parts at rest, with no barrier or resonance calculated, and a negative one means that the step gives out energy. Single points in PySCF, in a triple-zeta basis with diffuse functions (quadruple zeta for CCSD(T)), on ωB97X-D3(BJ) structures, with a shared spin–orbit shift and, unless the value is vertical, zero-point energy. A member may never have been made. Each ion has the lowest form that any start reached. Other isomers weren't searched for, and may lie lower. Thresholds of attachment aren't checked against measurements."], "members": [{"member": "e⁻ + Mo(OMe) → Mo + OCH3⁻", "ωB97M-V": 1.55, "PBE0-D3(BJ)": 1.5, "r²SCAN-D4": 1.53, "B2GP-PLYP-D3(BJ)": 1.64, "CCSD(T)": 1.52}, {"member": "e⁻ + MoCp(OMe) → MoCp + OCH3⁻", "ωB97M-V": 3.38, "PBE0-D3(BJ)": 3.36, "r²SCAN-D4": 3.31, "B2GP-PLYP-D3(BJ)": 3.63, "CCSD(T)": 3.55}, {"member": "e⁻ + MoCp2(OMe) → MoCp2 + OCH3⁻", "ωB97M-V": 1.18, "PBE0-D3(BJ)": 1.15, "r²SCAN-D4": 1.28, "B2GP-PLYP-D3(BJ)": 1.33}], "agreement": {"margin": 0.05, "all methods": {"on_each_member's_sign": {"agree": 3, "disagree": 0}, "on_each_pair's_order": {"agree": 3, "disagree": 0}}, "PBE0-D3(BJ) against ωB97M-V": {"on_each_member's_sign": {"agree": 3, "disagree": 0}, "on_each_pair's_order": {"agree": 3, "disagree": 0}, "mean_difference": -0.0333, "mean_absolute_difference_as_percent_of_the_mean_size": 1.6, "mean_absolute_difference_in_changes_between_members_as_percent_of_their_mean_size": 1.4}, "r²SCAN-D4 against ωB97M-V": {"on_each_member's_sign": {"agree": 3, "disagree": 0}, "on_each_pair's_order": {"agree": 3, "disagree": 0}, "mean_difference": 0.00333, "mean_absolute_difference_as_percent_of_the_mean_size": 3.1, "mean_absolute_difference_in_changes_between_members_as_percent_of_their_mean_size": 7.7}, "B2GP-PLYP-D3(BJ) against ωB97M-V": {"on_each_member's_sign": {"agree": 3, "disagree": 0}, "on_each_pair's_order": {"agree": 3, "disagree": 0}, "mean_difference": 0.163, "mean_absolute_difference_as_percent_of_the_mean_size": 8.0, "mean_absolute_difference_in_changes_between_members_as_percent_of_their_mean_size": 7.3}, "CCSD(T) against ωB97M-V": {"on_each_member's_sign": {"agree": 2, "disagree": 0}, "on_each_pair's_order": {"agree": 1, "disagree": 0}, "mean_difference": 0.07, "mean_absolute_difference_as_percent_of_the_mean_size": 4.1, "mean_absolute_difference_in_changes_between_members_as_percent_of_their_mean_size": 10.9}}}, {"quantity": "the threshold at 0 K of dissociative ionisation, in eV", "methods_and_checks": ["A threshold is the least energy that an electron has to bring for the parts at rest, with no barrier or resonance calculated, and a negative one means that the step gives out energy. Single points in PySCF, in a triple-zeta basis with diffuse functions (quadruple zeta for CCSD(T)), on ωB97X-D3(BJ) structures, with a shared spin–orbit shift and, unless the value is vertical, zero-point energy. A member may never have been made. Each ion has the lowest form that any start reached. Other isomers weren't searched for, and may lie lower. The check that follows covers only the members that are marked as within it. On 16 measured thresholds of dissociative ionisation (of halomethanes, three hydrides and three carbonyls), ωB97M-V is off by a mean of 0.25 eV (2.1%), which passes the limit of 3% that was set beforehand, as do its trends."], "members": [{"member": "e⁻ + Mo(OMe) → Mo⁺ + OCH3 + 2 e⁻", "ωB97M-V": 9.93, "PBE0-D3(BJ)": 10.07, "r²SCAN-D4": 10.4, "B2GP-PLYP-D3(BJ)": 10.11, "CCSD(T)": 10.15}, {"member": "e⁻ + MoCp(OMe) → MoCp⁺ + OCH3 + 2 e⁻", "ωB97M-V": 10.59, "PBE0-D3(BJ)": 10.52, "r²SCAN-D4": 10.63, "B2GP-PLYP-D3(BJ)": 10.76, "CCSD(T)": 10.86}, {"member": "e⁻ + MoCp2(OMe) → MoCp2⁺ + OCH3 + 2 e⁻", "ωB97M-V": 8.5, "PBE0-D3(BJ)": 8.33, "r²SCAN-D4": 8.5, "B2GP-PLYP-D3(BJ)": 8.73}], "agreement": {"margin": 0.05, "all methods": {"on_each_member's_sign": {"agree": 3, "disagree": 0}, "on_each_pair's_order": {"agree": 3, "disagree": 0}}, "PBE0-D3(BJ) against ωB97M-V": {"on_each_member's_sign": {"agree": 3, "disagree": 0}, "on_each_pair's_order": {"agree": 3, "disagree": 0}, "mean_difference": -0.0333, "mean_absolute_difference_as_percent_of_the_mean_size": 1.3, "mean_absolute_difference_in_changes_between_members_as_percent_of_their_mean_size": 14.8}, "r²SCAN-D4 against ωB97M-V": {"on_each_member's_sign": {"agree": 3, "disagree": 0}, "on_each_pair's_order": {"agree": 3, "disagree": 0}, "mean_difference": 0.17, "mean_absolute_difference_as_percent_of_the_mean_size": 1.8, "mean_absolute_difference_in_changes_between_members_as_percent_of_their_mean_size": 22.5}, "B2GP-PLYP-D3(BJ) against ωB97M-V": {"on_each_member's_sign": {"agree": 3, "disagree": 0}, "on_each_pair's_order": {"agree": 3, "disagree": 0}, "mean_difference": 0.193, "mean_absolute_difference_as_percent_of_the_mean_size": 2.0, "mean_absolute_difference_in_changes_between_members_as_percent_of_their_mean_size": 2.9}, "CCSD(T) against ωB97M-V": {"on_each_member's_sign": {"agree": 2, "disagree": 0}, "on_each_pair's_order": {"agree": 1, "disagree": 0}, "mean_difference": 0.245, "mean_absolute_difference_as_percent_of_the_mean_size": 2.4, "mean_absolute_difference_in_changes_between_members_as_percent_of_their_mean_size": 7.6}}}, {"quantity": "the threshold at 0 K of dissociative attachment, with the electron on what remains, in eV", "methods_and_checks": ["A threshold is the least energy that an electron has to bring for the parts at rest, with no barrier or resonance calculated, and a negative one means that the step gives out energy. Single points in PySCF, in a triple-zeta basis with diffuse functions (quadruple zeta for CCSD(T)), on ωB97X-D3(BJ) structures, with a shared spin–orbit shift and, unless the value is vertical, zero-point energy. A member may never have been made. Each ion has the lowest form that any start reached. Other isomers weren't searched for, and may lie lower. Thresholds of attachment aren't checked against measurements."], "members": [{"member": "e⁻ + Mo(OMe) → Mo⁻ + OCH3", "ωB97M-V": 2.39, "PBE0-D3(BJ)": 2.53, "r²SCAN-D4": 2.6, "B2GP-PLYP-D3(BJ)": 2.57, "CCSD(T)": 2.36}, {"member": "e⁻ + MoCp(OMe) → MoCp⁻ + OCH3", "ωB97M-V": 3.9, "PBE0-D3(BJ)": 3.76, "r²SCAN-D4": 3.64, "B2GP-PLYP-D3(BJ)": 4.18, "CCSD(T)": 3.97}, {"member": "e⁻ + MoCp2(OMe) → MoCp2⁻ + OCH3", "ωB97M-V": 2.19, "PBE0-D3(BJ)": 2.04, "r²SCAN-D4": 2.16, "B2GP-PLYP-D3(BJ)": 2.07}], "agreement": {"margin": 0.05, "all methods": {"on_each_member's_sign": {"agree": 3, "disagree": 0}, "on_each_pair's_order": {"agree": 3, "disagree": 0}}, "PBE0-D3(BJ) against ωB97M-V": {"on_each_member's_sign": {"agree": 3, "disagree": 0}, "on_each_pair's_order": {"agree": 3, "disagree": 0}, "mean_difference": -0.05, "mean_absolute_difference_as_percent_of_the_mean_size": 5.1, "mean_absolute_difference_in_changes_between_members_as_percent_of_their_mean_size": 17.0}, "r²SCAN-D4 against ωB97M-V": {"on_each_member's_sign": {"agree": 3, "disagree": 0}, "on_each_pair's_order": {"agree": 3, "disagree": 0}, "mean_difference": -0.0267, "mean_absolute_difference_as_percent_of_the_mean_size": 5.9, "mean_absolute_difference_in_changes_between_members_as_percent_of_their_mean_size": 27.5}, "B2GP-PLYP-D3(BJ) against ωB97M-V": {"on_each_member's_sign": {"agree": 3, "disagree": 0}, "on_each_pair's_order": {"agree": 3, "disagree": 0}, "mean_difference": 0.113, "mean_absolute_difference_as_percent_of_the_mean_size": 6.8, "mean_absolute_difference_in_changes_between_members_as_percent_of_their_mean_size": 23.4}, "CCSD(T) against ωB97M-V": {"on_each_member's_sign": {"agree": 2, "disagree": 0}, "on_each_pair's_order": {"agree": 1, "disagree": 0}, "mean_difference": 0.02, "mean_absolute_difference_as_percent_of_the_mean_size": 1.6, "mean_absolute_difference_in_changes_between_members_as_percent_of_their_mean_size": 6.6}}}]}